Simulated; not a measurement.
{"formula": "CsTlPb2Cl6", "space_group": "Amm2", "property": "refractive index and optical absorption", "method": {"name": "r²SCAN+rVV10 by independent particles, moved to HSE06's gap, without excitons, local fields, phonons or spin–orbit coupling", "program": "dft", "known_error": "In our tests on 54 crystals with direct gaps over 1.2 eV, it missed the refractive index measured below the gap by 3% on average, while Abbe numbers were about a quarter too high, and absorption near the edge was often only half the measured."}, "notes": ["If p, d or f levels of Tl and Pb form a band edge, spin–orbit coupling mixes them, which can shrink the spread between polarisations.", "The onsets share the error of HSE06's gap. In our tests on 56 compounds of Tl, Pb or Bi, HSE06 without spin–orbit coupling missed the measured gap by 0.5 eV on average, and was usually too wide.", "If this is a halide perovskite, its gap with the coupling is far too narrow: in our tests by 0.5 eV with germanium, and in static cubic cells by 1.1 to 2.1 with tin and 1.5 with lead.", "Coordinates of k are in the reciprocal axes of the conventional cell.", "The remaining notes are on the crystal's structure and ground state.", "Without spin–orbit coupling, the gap in r²SCAN+rVV10 of a halide of Tl or Pb is typically about 10% too narrow.", "With spin–orbit coupling a gap in r²SCAN+rVV10 is usually too narrow, so it needn't be nearer the real one than the gap without."], "caution": "Some of these results are doubtful; see the notes after them.", "structure": {"cell": {"a": 5.67, "b": 10.913, "c": 10.903}, "sites": [["Cs", "2a", 0, 0, 0], ["Tl", "2a", 0, 0, 0.4397], ["Pb", "4e", 0.5, 0.2436, 0.727], ["Cl", "2b", 0.5, 0, 0.2895], ["Cl", "2b", 0.5, 0, 0.6338], ["Cl", "4d", 0, 0.2277, 0.2496], ["Cl", "4e", 0.5, 0.1795, 0.979]], "relaxed_in": "r²SCAN+rVV10", "starting_structure": "a calculated one, made by putting other elements into a structure from the Materials Project or the Crystallography Open Database and relaxing it with the learned potential PET-OMat"}, "values": {"refractive_index_at_long_wavelengths": 1.96, "electronic_permittivity": 3.86, "refractive_index_at_589_nm": 2.04, "refractive_index_at_589_nm_by_polarisation": {"along a": 2.07, "along b": 2.02, "along c": 2.05}, "birefringence_at_long_wavelengths": 0.04, "birefringence_at_589_nm": 0.055, "abbe_number": 15, "onset_of_direct_absorption_at_1_per_μm_eV": 3.3, "onset_above_band_gap_eV": 0.09, "onset_of_direct_absorption_at_10_per_μm_eV": 3.98, "direct_absorption_at_589_nm_per_μm": 0, "efficiency_of_an_ideal_solar_cell_0.5_μm_thick_by_direct_absorption_percent": 2.2}, "ground_state": {"method": "r²SCAN+rVV10", "program": "dft", "energy_above_hull_meV_per_atom": 53, "magnetic_order": "none"}, "notes_on_the_results": {"notes": ["Every transition is moved up by 0.40 eV, which makes the least direct gap 3.21 eV, as in HSE06. That is also its band gap.", "The transition across r²SCAN+rVV10's least direct gap, at the zone-boundary point k = (0.5, 0, 0), is allowed: its Kane energy 2|p|²/m is 2.69 eV, as a mean over polarisations (8.1 along a, 0.00 along b and 0.00 along c).", "Some polarisation reaches 1 per μm at 3.23 eV, and at 3.59 eV all of them do, a spread of 0.36 eV. By axis, it is first reached at 3.23 eV along a, 3.59 eV along b and 3.46 eV along c.", "Up to 10 eV, the mean ε₂, smoothed by 0.1 eV, has a peak of 5.7 at 6.1 eV.", "Spin–orbit coupling, which is left out, narrows the least direct gap by 1.04 eV, and may move the onsets by as much. The Abbe number would be lower, with the edge so near to blue light. A solar cell's efficiency could be far from this one.", "The remaining notes are on the crystal's structure and ground state.", "The crystal's relaxation moved far from the starting structure."]}, "run_times": {"this_property": ["HSE06 single point with band energies (10 atoms, 36 k-points, bands at 5 k-points): 36 s on 16 vCPUs (Intel Xeon Platinum 8488C).", "r²SCAN+rVV10 single point with independent-particle optics (10 atoms, 48 k-points, 12-point k-mesh for the optics, 105 bands, k·p interpolation between the k-points): 72 s on 4 vCPUs (Intel Xeon).", "r²SCAN+rVV10 single point with independent-particle optics (10 atoms, 48 k-points, 1 k-point for the optics, 24 empty bands): 41 s on 4 vCPUs (Intel Xeon).", "Together these used 17 vCPU-minutes."]}}